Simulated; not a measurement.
{"material": "amorphous SiO₂/largely crystalline HfO₂ with an oxide layer of 75% Gd and 25% B", "family": "dipole layers between amorphous silica and largely crystalline hafnia", "design": {"dopant": "B", "codopant": "Gd", "share": 75}, "added_cations_1e14_per_cm2": {"B": 1.81, "Gd": 5.44}, "method": "Learned potentials made this structure. NEP89 quenched the two films, and PET-MAD relaxed them, and then, with every mass set to 25 u, melted the middle of the stack at 5000 K, held it at 3200 K for 4.5 ps, cooled it to 1400 K in 9 ps and then to 100 K, and relaxed it. r²SCAN in VASP at 420 eV (PAW, Γ point, dipole correction) then relaxed it for up to 12 steps, towards 0.12 eV/Å. Atoms tagged 0 stayed where the potentials put them, and those tagged 2 moved as one body. A threshold shift is the vacuum step of a blank, which is the same stack with a layer of HfO₂, less this stack's. The learned potential is poor for open 4f shells, so it melted Y in place of Gd, and only the DFT relaxation tells the two apart. There Gd is trivalent, with its 4f electrons held in the core, so their levels are left out of the gap. Our DFT code has no PAW file of Eu, Gd or Yb with 4f in the core, so VASP calculated these cells. The undoped ones are our DFT code's.", "check_against_measurements": "This method missed its check: for six elements, differences between mean shifts were 0.32 V off, where 0.25 was allowed and predicting no change gives 0.44. That supports a large change's direction, and not its size. The other quantities are unchecked. No measured shift was compared for B. Measured with Gd alone, in other stacks: about −0.35 V from a cap of unknown dose, though +0.11 V without the gate's silicon overlayer (Caraveo-Frescas et al., Applied Physics Letters, 2012).", "limits": "There is no silicon channel, gate metal or fixed charge, and the layer was put at the interface by hand. The potentials have no explicit long-range electrostatics. PET-MAD's energies favour large dipoles more than r²SCAN's do, so it probably exaggerates differences between layers. The slab's free faces can set its gap. The melt's height is fixed by an assumed volume for each oxide, which the added thickness mostly repeats.", "note": "This is one small glass. Its step scatters from glass to glass by 0.6 to 1.2 V, depending on the layer, so only the mean of many is a prediction. A state's shares are of its weight inside VASP's PAW spheres, and another division would give other shares.", "zero_of_the_shifts": "The blank only adds HfO₂ to HfO₂, which should shift nothing, yet its vacuum step lies 0.26 ± 0.05 V from that of the stack with no layer, for an unknown cause. So the zero of these shifts is unsure by about that much, and those from the blank were mostly more negative than the measured ones.", "threshold_shift_of_all_cells_V": {"mean": -0.361, "standard_error": 0.087, "cells": 128, "mean_from_the_stack_with_no_layer": -0.096}, "r2SCAN": {"vacuum_step_hafnia_less_silica_eV": -1.235, "slab_gap_eV": 4.153, "highest_filled_state_shares": {"O": 0.94, "Si": 0.0, "Hf": 0.04, "Gd": 0.02, "B": 0.0}, "lowest_empty_state_shares": {"O": 0.14, "Si": 0.0, "Hf": 0.85, "Gd": 0.01, "B": 0.0}, "threshold_shift_V": 0.237, "largest_force_left_eV_per_angstrom": 0.519, "dopants": {"B": {"effective_coordination_number": 2.97, "oxygen_bond_angstrom": 1.371, "share_of_its_oxygens_on_Si": 0.17, "share_of_its_oxygens_on_Hf": 0.83}, "Gd": {"effective_coordination_number": 5.52, "oxygen_bond_angstrom": 2.303, "share_of_its_oxygens_on_Si": 0.33, "share_of_its_oxygens_on_Hf": 0.78}}, "Si_O_Si_bridges": 43, "oxygens_on_one_Si": 10, "O_O_bonds": 0}, "structure_from_the_learned_potentials": {"cell_angstrom": [10.5, 10.5, 29.0], "elements": "O O Si Si Si Si O Si O O O Si O O O O O O O O Si Si Si Si O O O O O O O Si O O O O O O Si O Si O O O Si Si Si Si O O Si Si Si O O O Si O O O O O O Si Si Si O O O O O O Hf O O O Hf O Hf O O Hf Hf O Hf O O O O Hf O Hf Hf O O O O O O O O O O O O O O O O Hf O O Hf Hf O Hf O O O O Hf Hf Hf O Hf Hf Hf Hf O O O O O O Hf O O O O Hf Hf O O Hf Gd O Gd O Gd Gd Gd B O O Gd O O O O O O O B O", "tags": "01000011111001110101001001000010001001101101101111101111101100010011000011211122222122212221112211222121211111121222211212121221121122211211212111111111111111111111", "positions_angstrom": [[1.488, 1.186, 6.979], [3.482, 1.686, 9.328], [5.208, 3.607, 6.323], [2.001, 6.512, 8.544], [0.108, 1.765, 7.674], [2.524, 10.424, 6.753], [6.006, 2.909, 14.029], [8.428, 1.503, 11.584], [6.516, 0.324, 14.466], [2.196, 1.256, 11.436], [8.7, 3.08, 11.266], [10.142, 4.735, 7.974], [2.964, 9.984, 8.272], [9.704, 8.498, 10.605], [4.25, 10.09, 10.658], [8.526, 0.36, 10.425], [0.076, 7.246, 5.18], [7.802, 5.756, 11.243], [6.92, 10.474, 6.192], [4.465, 1.074, 12.852], [5.449, 0.636, 6.526], [6.545, 5.991, 6.465], [3.192, 5.228, 10.742], [3.738, 6.014, 6.188], [5.057, 3.62, 7.94], [6.724, 3.836, 9.857], [7.717, 6.801, 5.709], [5.443, 2.107, 5.846], [2.614, 6.814, 5.356], [1.752, 9.341, 5.822], [2.428, 6.573, 10.114], [5.653, 4.68, 9.003], [9.348, 0.839, 7.165], [1.266, 7.563, 7.548], [7.159, 8.363, 10.701], [9.539, 5.99, 7.153], [3.376, 6.123, 7.773], [2.795, 9.611, 12.83], [8.124, 4.362, 10.444], [9.103, 8.836, 6.295], [3.424, 0.289, 11.931], [0.712, 1.941, 9.25], [10.342, 3.314, 7.193], [0.773, 3.129, 13.97], [5.937, 1.463, 13.394], [9.23, 7.217, 6.109], [10.174, 1.907, 13.97], [7.232, 7.18, 11.87], [4.618, 5.259, 10.035], [9.156, 4.576, 9.236], [2.145, 2.204, 10.079], [4.172, 0.146, 9.151], [1.933, 8.648, 13.761], [3.681, 4.626, 14.858], [0.214, 6.302, 12.052], [0.357, 8.63, 13.19], [9.997, 7.715, 12.045], [7.96, 9.428, 8.389], [2.355, 3.791, 10.542], [6.932, 1.314, 12.126], [6.523, 4.466, 5.897], [3.907, 4.44, 5.76], [3.986, 0.092, 6.006], [8.332, 9.288, 10.009], [1.427, 7.761, 5.931], [8.323, 10.082, 6.963], [6.448, 5.732, 15.051], [3.445, 5.375, 12.314], [5.176, 6.732, 5.998], [1.083, 5.178, 8.584], [6.45, 5.825, 8.116], [5.37, 0.556, 8.145], [8.546, 1.307, 18.018], [7.823, 7.536, 16.013], [7.254, 4.34, 21.998], [4.276, 7.134, 15.925], [9.0, 6.655, 17.621], [9.019, 0.125, 20.092], [7.255, 8.12, 23.377], [0.259, 6.874, 21.795], [3.754, 4.345, 22.007], [5.505, 5.456, 22.281], [3.753, 8.123, 23.383], [5.556, 8.115, 19.439], [5.505, 0.212, 22.29], [0.255, 4.344, 22.007], [9.004, 1.574, 23.77], [9.61, 2.626, 19.465], [2.003, 1.579, 23.777], [3.754, 2.875, 23.401], [5.505, 1.576, 23.767], [3.301, 3.452, 16.411], [7.253, 4.197, 19.604], [2.044, 10.373, 20.175], [2.005, 9.272, 23.814], [2.004, 4.024, 23.82], [7.088, 10.288, 18.238], [5.392, 4.857, 20.086], [9.001, 4.02, 23.819], [0.257, 9.598, 21.997], [3.747, 1.626, 21.814], [1.995, 5.249, 20.18], [2.003, 6.829, 23.76], [7.123, 5.371, 17.987], [7.253, 1.622, 21.812], [3.634, 1.645, 15.856], [9.607, 1.154, 12.649], [8.829, 3.04, 17.075], [8.989, 2.833, 14.622], [5.374, 1.032, 18.283], [8.971, 5.151, 20.167], [3.742, 6.874, 21.797], [0.258, 4.284, 19.636], [0.256, 8.122, 23.382], [5.507, 9.268, 23.809], [2.005, 0.218, 22.295], [7.255, 9.594, 21.991], [1.415, 2.913, 16.71], [3.069, 7.72, 18.461], [3.753, 9.599, 21.997], [3.698, 9.176, 19.624], [0.254, 2.875, 23.402], [7.283, 9.138, 19.81], [9.006, 6.824, 23.749], [0.457, 1.057, 19.75], [9.004, 5.455, 22.281], [2.004, 5.462, 22.286], [3.49, 3.975, 19.681], [8.693, 5.412, 15.68], [5.508, 4.021, 23.82], [8.321, 0.169, 16.049], [8.483, 7.816, 19.075], [5.503, 6.827, 23.748], [0.256, 1.626, 21.814], [7.254, 2.873, 23.398], [1.741, 2.757, 19.634], [5.372, 0.084, 20.142], [9.003, 9.265, 23.807], [1.0, 5.489, 15.4], [4.558, 6.273, 14.119], [9.006, 0.212, 22.29], [3.771, 10.34, 17.997], [7.253, 6.868, 21.793], [10.35, 3.947, 15.968], [7.178, 3.606, 15.623], [4.267, 2.716, 18.273], [5.068, 6.613, 17.912], [5.888, 7.029, 12.72], [1.51, 5.111, 13.32], [2.044, 7.077, 16.573], [9.633, 9.12, 15.23], [7.618, 6.297, 15.465], [0.056, 0.603, 17.854], [6.532, 1.557, 16.535], [1.908, 0.59, 16.432], [0.235, 0.7, 14.902], [2.593, 7.183, 13.868], [1.734, 9.082, 15.328], [8.522, 7.696, 12.825], [10.462, 5.184, 17.862], [6.931, 2.357, 19.001], [3.465, 5.024, 17.887], [7.1, 0.624, 15.656], [10.389, 7.855, 16.823]]}, "structure_after_r2SCAN": {"cell_angstrom": [10.5, 10.5, 29.0], "elements": "O O Si Si Si Si O Si O O O Si O O O O O O O O Si Si Si Si O O O O O O O Si O O O O O O Si O Si O O O Si Si Si Si O O Si Si Si O O O Si O O O O O O Si Si Si O O O O O O Hf O O O Hf O Hf O O Hf Hf O Hf O O O O Hf O Hf Hf O O O O O O O O O O O O O O O O Hf O O Hf Hf O Hf O O O O Hf Hf Hf O Hf Hf Hf Hf O O O O O O Hf O O O O Hf Hf O O Hf Gd O Gd O Gd Gd Gd B O O Gd O O O O O O O B O", "tags": "01000011111001110101001001000010001001101101101111101111101100010011000011211122222122212221112211222121211111121222211212121221121122211211212111111111111111111111", "positions_angstrom": [[1.488, 1.186, 6.979], [3.472, 1.686, 9.339], [5.208, 3.607, 6.323], [2.001, 6.512, 8.544], [0.108, 1.765, 7.674], [2.524, 10.424, 6.753], [5.893, 3.035, 13.676], [8.262, 1.535, 11.486], [6.387, 0.439, 14.198], [2.049, 1.186, 11.358], [8.658, 3.106, 11.26], [10.142, 4.735, 7.974], [2.964, 9.984, 8.272], [9.601, 8.501, 10.582], [4.173, 10.06, 10.65], [8.488, 0.393, 10.35], [0.076, 7.246, 5.18], [7.683, 5.808, 11.198], [6.92, 10.474, 6.192], [4.264, 1.14, 12.769], [5.449, 0.636, 6.526], [6.545, 5.991, 6.465], [3.177, 5.211, 10.741], [3.738, 6.014, 6.188], [5.057, 3.62, 7.94], [6.742, 3.828, 9.814], [7.717, 6.801, 5.709], [5.443, 2.107, 5.846], [2.614, 6.814, 5.356], [1.752, 9.341, 5.822], [2.424, 6.566, 10.116], [5.653, 4.68, 9.003], [9.348, 0.839, 7.165], [1.266, 7.563, 7.548], [7.048, 8.43, 10.663], [9.539, 5.99, 7.153], [3.376, 6.123, 7.773], [2.667, 9.592, 12.81], [8.104, 4.407, 10.44], [9.103, 8.836, 6.295], [3.281, 0.252, 11.881], [0.682, 1.959, 9.235], [10.342, 3.314, 7.193], [0.656, 3.018, 13.726], [5.777, 1.559, 13.126], [9.23, 7.217, 6.109], [9.966, 1.937, 13.889], [7.059, 7.228, 11.815], [4.615, 5.222, 10.058], [9.167, 4.617, 9.256], [2.11, 2.197, 10.06], [4.172, 0.146, 9.151], [1.748, 8.658, 13.723], [3.681, 4.623, 14.876], [0.014, 6.289, 12.014], [0.192, 8.651, 13.119], [9.836, 7.717, 12.017], [7.96, 9.428, 8.389], [2.334, 3.776, 10.543], [6.691, 1.373, 11.803], [6.523, 4.466, 5.897], [3.907, 4.44, 5.76], [3.986, 0.092, 6.006], [8.264, 9.313, 9.994], [1.427, 7.761, 5.931], [8.323, 10.082, 6.963], [6.269, 5.883, 14.812], [3.36, 5.368, 12.322], [5.176, 6.732, 5.998], [1.083, 5.178, 8.584], [6.45, 5.825, 8.116], [5.37, 0.556, 8.145], [8.021, 1.431, 17.854], [7.56, 7.67, 15.848], [6.703, 4.594, 21.806], [4.025, 7.169, 15.878], [8.595, 6.808, 17.509], [8.446, 0.325, 19.898], [6.704, 8.375, 23.184], [-0.291, 7.128, 21.603], [3.204, 4.6, 21.815], [4.954, 5.71, 22.089], [3.202, 8.378, 23.19], [5.039, 8.312, 19.437], [4.954, 0.466, 22.097], [-0.296, 4.599, 21.815], [8.454, 1.829, 23.577], [9.021, 2.827, 19.354], [1.453, 1.834, 23.585], [3.204, 3.13, 23.208], [4.954, 1.831, 23.575], [2.887, 3.634, 16.404], [6.773, 4.298, 19.433], [1.513, 10.608, 20.006], [1.454, 9.526, 23.621], [1.454, 4.278, 23.628], [6.485, 10.468, 18.018], [4.907, 5.032, 19.9], [8.45, 4.274, 23.626], [-0.293, 9.853, 21.805], [3.196, 1.881, 21.622], [1.449, 5.435, 20.03], [1.452, 7.084, 23.568], [6.71, 5.444, 17.809], [6.702, 1.876, 21.62], [3.521, 1.782, 16.096], [9.26, 1.097, 12.685], [8.437, 3.137, 16.938], [8.837, 2.959, 14.527], [4.808, 1.232, 17.852], [8.437, 5.388, 19.977], [3.192, 7.129, 21.604], [-0.285, 4.449, 19.553], [-0.294, 8.376, 23.19], [4.956, 9.522, 23.616], [1.454, 0.472, 22.102], [6.704, 9.849, 21.798], [1.052, 2.902, 16.565], [2.639, 7.872, 18.436], [3.202, 9.853, 21.805], [3.235, 9.382, 19.558], [-0.296, 3.129, 23.209], [6.719, 9.411, 19.632], [8.455, 7.079, 23.557], [-0.073, 1.264, 19.578], [8.454, 5.71, 22.089], [1.453, 5.716, 22.094], [2.938, 4.153, 19.614], [8.466, 5.548, 15.555], [4.957, 4.276, 23.627], [7.996, 0.232, 15.965], [7.815, 8.028, 18.787], [4.952, 7.082, 23.555], [-0.294, 1.881, 21.622], [6.704, 3.127, 23.205], [1.187, 2.953, 19.494], [4.854, 0.296, 19.968], [8.452, 9.519, 23.615], [0.901, 5.363, 15.358], [4.352, 6.334, 14.066], [8.455, 0.466, 22.098], [3.291, 10.424, 17.869], [6.702, 7.123, 21.601], [10.008, 4.022, 15.954], [6.834, 3.746, 15.425], [3.749, 2.899, 18.288], [4.68, 6.73, 17.961], [5.683, 7.101, 12.606], [1.337, 5.038, 13.208], [1.722, 7.118, 16.562], [9.304, 9.175, 15.087], [7.41, 6.433, 15.284], [-0.409, 0.766, 17.724], [6.217, 1.673, 16.257], [1.567, 0.648, 16.441], [-0.045, 0.716, 14.846], [2.37, 7.177, 13.814], [1.502, 9.127, 15.268], [8.351, 7.74, 12.793], [10.035, 5.282, 17.745], [6.386, 2.532, 18.68], [2.932, 5.178, 17.786], [6.838, 0.71, 15.448], [10.056, 7.947, 16.764]]}, "run_times": ["melt and quench of 2 cells with the learned potential PET-MAD, 64 runs (164 atoms): 2,567 to 9,556 s each on 4 vCPUs (AMD EPYC, Intel Xeon).", "r²SCAN relaxation in VASP, 128 runs (164 atoms): 756 to 5,720 s each on 16 vCPUs (AMD EPYC, Intel Xeon).", "HSE06 single point in VASP, 4 runs (164 atoms): 1,456 to 2,248 s each on 16 vCPUs (AMD EPYC, Intel Xeon)."]}